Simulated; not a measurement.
{"formula": "Ra2TeF2", "space_group": "I4/mmm", "property": "spin–orbit splittings at the band edges", "method": {"name": "r²SCAN with spin–orbit coupling", "program": "dft", "known_error": "In our tests on 11 semiconductors with no atom heavier than tellurium, r²SCAN's split-off energies were typically 5% under the measured ones (in Carrier and Wei, arXiv:cond-mat/0403409), while its gaps are usually too narrow, and its spin splittings have had only one test against measurement (Sakano et al., arXiv:1205.3005)."}, "notes": ["The bands, and so the gap, were made self-consistent with spin–orbit coupling, with no atom moved.", "The crystal has an inversion, which with time reversal keeps every level twofold, so no band's spins are split.", "Coordinates of k are in the reciprocal axes of the conventional cell.", "The remaining notes are on the crystal's structure and ground state.", "Nearly all the compounds of Ra from which the hull is built are copies of like elements' compounds, so a missing competing phase is likelier than usual.", "The gap in r²SCAN+rVV10 is typically 20 to 30% too narrow, by our tests.", "With spin–orbit coupling a gap in r²SCAN+rVV10 is usually too narrow, so it needn't be nearer the real one than the gap without."], "structure": {"cell": {"a": 4.48, "c": 14.264}, "sites": [["Ra", "4e", 0, 0, 0.3581], ["Te", "2a", 0, 0, 0], ["F", "4d", 0, 0.5, 0.25]], "relaxed_in": "r²SCAN+rVV10", "starting_structure": "a guess, made by putting other elements into another crystal's structure, with its cell estimated from like compounds, by learned potentials and a fit to DFT's volumes"}, "values": {"r²SCAN_gap_without_the_coupling_eV": 2.94, "r²SCAN_gap_with_the_coupling_eV": 2.65, "valence_top_at": "Γ", "conduction_bottom_at": "zone-boundary point k = (0, 0, 1)", "valence_spin_splitting_meV": 0, "valence_spin_splitting_coefficient_α_eV_Å": 0, "conduction_spin_splitting_meV": 0, "conduction_spin_splitting_coefficient_α_eV_Å": 0}, "ground_state": {"method": "r²SCAN+rVV10", "program": "dft", "energy_above_hull_meV_per_atom": 0, "magnetic_order": "none"}, "notes_on_the_results": {"notes": ["Without the coupling, the valence edge at Γ has three levels within 1.06 eV. With it, the second pair of levels there lies 469 meV lower than the first, and the third 1.52 eV lower. The closest fit to one threefold level has a split-off energy of 846 meV. That doesn't count as a value, since levels so far apart may be unrelated, and fit by chance.", "Without the coupling, the conduction edge isn't a threefold level that lies clear of the other bands, so it gets no split-off energy."]}, "run_times": {"this_property": ["r²SCAN single point, 2 runs (5 atoms): 5 s (75 k-points) and 15 s (288 k-points) on 4 vCPUs (Intel Xeon).", "r²SCAN single point with band energies, 4 runs (5 atoms, 75 k-points): from 7 s (bands at 6 k-points) to 15 s (bands at 54 k-points) on 4 vCPUs (Intel Xeon), summing to 42 s.", "r²SCAN+SOC single point with band energies (5 atoms, 75 k-points, with a search for the band edges over many further k-points): 34 s on 16 vCPUs (Intel Xeon).", "Together these used 13 vCPU-minutes."]}}